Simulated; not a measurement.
{"formula": "Co2TiAl", "space_group": "Fm-3m", "property": "relaxed structure and ground state", "method": {"name": "optB86b-vdW", "program": "VASP 6.6.1", "in_general": "The crystal is relaxed with density functional theory in VASP, a plane-wave PAW code, using optB86b-vdW, a nonlocal van der Waals functional, with spin. DFT starts from a learned potential's guess (PET-MAD or PET-OMat) where that lies near the starting structure, and from the starting structure too where the guess goes far. A few collinear magnetic orders are tried wherever a moment survives, and the relaxation keeps the starting symmetry unless such an order lowers it. All this is at 0 K, for perfectly ordered crystals, without zero-point energy, spin–orbit coupling or a Hubbard U. VASP gives the energies, forces and stresses, and our own optimiser moves the atoms and the cell, with the stress corrected for the finite cutoff.", "caveats": ["This functional's exchange is a GGA's, which makes a magnetic insulator's gap far too narrow, or closes it. In our test rev-vdW-DF2 gave NiCl₂ 1.0 eV, where HSE06 gave 4.2."]}, "notes": ["This functional's exchange is a GGA's, which makes a magnetic insulator's gap far too narrow, or closes it. In our test rev-vdW-DF2 gave NiCl₂ 1.0 eV, where HSE06 gave 4.2."], "structure": {"cell": {"a": 5.792}, "sites": [["Co", "8c", 0.25, 0.25, 0.25], ["Ti", "4a", 0, 0, 0], ["Al", "4b", 0.5, 0.5, 0.5]], "relaxed_in": "optB86b-vdW", "starting_structure": "a calculated one from the Materials Project", "before_relaxation": {"space_group": "Fm-3m", "cell": {"a": 5.799}, "sites": [["Co", "8c", 0.25, 0.25, 0.25], ["Ti", "4a", 0, 0, 0], ["Al", "4b", 0.5, 0.5, 0.5]]}}, "values": {"volume_Å3_per_atom": 12.14, "density_g_per_cm3": 6.59, "formation_energy_eV_per_atom": -0.63, "band_gap_eV": 0.0, "magnetic_order": "ferromagnetic", "net_spin_moment_μB_per_formula_unit": 0.99, "largest_atomic_spin_moment_μB": 0.6}, "notes_on_the_results": {"notes": ["Relaxed Co₂TiAl: space group Fm-3m, 4 atoms in the primitive cell, 12.14 Å³ per atom, 6.59 g/cm³", "Neighbours: Co has 4 Ti at 2.51 Å, 4 Al at 2.51 Å and 6 Co at 2.90 Å. Ti has 8 Co at 2.51 Å and 6 Al at 2.90 Å. Al has 8 Co at 2.51 Å and 6 Ti at 2.90 Å.", "Formation energy: −0.630 eV per atom, from ferromagnetic hcp Co (space group P6_3/mmc), ω-Ti (space group P6/mmm; optB86b-vdW puts this form 11 meV per atom lower than hcp Ti) and fcc Al (space group Fm-3m).", "Magnetism: ferromagnetic, with a net moment of 0.99 μB per formula unit (μ₀M = 0.238 T). The moments within atomic spheres, whose radii are about 0.4 of each atom's shortest bond and so grow with it, are Co 0.60, Ti −0.09 μB.", "This is the lowest state found from eight collinear starts. On the structure relaxed from parallel spins, rougher runs with fewer k-points give the states these energies in meV per Co, by the share of Co–Co pairs that are opposed: parallel, 0; 1/3 at 2.90 Å, +11.0; 1/6 at 2.90 Å, +13.5; 2/3 at 2.90 Å (0.3 μB on Co), +24. With each relaxed and with the full k-points, the best other state lies 10.3 meV per Co higher. The list leaves out the state without moments, which lies at +27.", "Band gap (optB86b-vdW): none, so it is a metal. The density of states at the Fermi level, averaged over about 0.1 eV, is 0.39 per eV per atom. Its spin polarisation is 86%, in favour of the majority spin. It is on the verge of being a half-metal, and isn't counted as one: the minority spin has a gap of 0.36 eV, with the Fermi level within 0.05 eV of its upper edge."]}, "run_times": {"this_calculation": ["VASP, optB86b-vdW single point, 9 runs: from 24 s (4 atoms, 5×5×5 k-mesh, spin-polarised, light settings) to 4.6 min (8 atoms, 1,372 k-points, spin-polarised) on 16 vCPUs, summing to 13 min.", "VASP, optB86b-vdW single point (16 atoms, 128 k-points, spin-polarised, light settings): 3.5 min on 32 vCPUs (Intel Xeon).", "The learned potential PET-OMat, finite-difference Hessian to precondition DFT's relaxation, 3 runs: from 8 s (4 atoms) to 9 s (8 atoms) on 4 vCPUs (Intel Xeon), summing to 25 s.", "VASP, optB86b-vdW relaxation, 4 runs (spin-polarised): from 79 s (4 atoms, 432 k-points, 3 steps) to 15 min (8 atoms, 1,372 k-points, 4 steps) on 16 vCPUs, summing to 24 min.", "VASP, optB86b-vdW single point with band energies (4 atoms, 14×14×14 k-mesh, bands at 109 k-points, spin-polarised): 1.7 min on 16 vCPUs (Intel Xeon).", "Together these used 12 vCPU-hours."]}}